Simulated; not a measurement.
{"formula": "BiBeF5", "space_group": "C2/c", "property": "refractive index and optical absorption", "method": {"name": "r²SCAN by independent particles, moved to HSE06's gap, without excitons, local fields, phonons or spin–orbit coupling", "program": "dft", "known_error": "In our tests on 54 crystals with direct gaps over 1.2 eV, it missed the refractive index measured below the gap by 3% on average, while Abbe numbers were about a quarter too high, and absorption near the edge was often only half the measured."}, "notes": ["If p, d or f levels of Bi form a band edge, spin–orbit coupling mixes them, which can shrink the spread between polarisations.", "The onsets share the error of HSE06's gap. In our tests on 56 compounds of Tl, Pb or Bi, HSE06 without spin–orbit coupling missed the measured gap by 0.5 eV on average, and was usually too wide.", "Coordinates of k are in the reciprocal axes of the conventional cell.", "The remaining notes are on the crystal's structure and ground state.", "Without spin–orbit coupling, the gap in r²SCAN of a compound of Pb, Bi or Po can be far wider than the real one, as it is in PbTe and Bi₂Te₃.", "With spin–orbit coupling a gap in r²SCAN is usually too narrow, so it needn't be nearer the real one than the gap without."], "caution": "Some of these results are doubtful; see the notes after them.", "values": {"refractive_index_at_long_wavelengths": 1.54, "electronic_permittivity": 2.38, "refractive_index_at_589_nm": 1.56, "refractive_index_at_589_nm_by_polarisation": {"along b": 1.53, "at 31° from a": 1.54, "at 59° from c": 1.61}, "birefringence_at_long_wavelengths": 0.07, "birefringence_at_589_nm": 0.08, "abbe_number": 40, "onset_of_direct_absorption_at_1_per_μm_eV": 5.86, "onset_above_band_gap_eV": 0.09, "onset_of_direct_absorption_at_10_per_μm_eV": 5.89, "direct_absorption_at_589_nm_per_μm": 0, "efficiency_of_an_ideal_solar_cell_0.5_μm_thick_by_direct_absorption_percent": 0.0}, "structure": {"cell": {"a": 8.34, "b": 7.389, "c": 8.183, "beta": 117.33}, "sites": [["Bi", "4c", 0.25, 0.25, 0], ["Be", "4e", 0, 0.1551, 0.25], ["F", "4e", 0, 0.6573, 0.25], ["F", "8f", 0.1044, 0.2738, 0.1752], ["F", "8f", 0.1358, 0.0331, 0.4091]], "relaxed_in": "r²SCAN", "starting_structure": "a calculated one from the Alexandria database"}, "ground_state": {"method": "r²SCAN", "program": "dft", "energy_above_hull_meV_per_atom": 83, "magnetic_order": "none"}, "notes_on_the_results": {"notes": ["Every transition is moved up by 0.83 eV, which makes the least direct gap 5.86 eV, as in HSE06. The band gap in HSE06 is 5.77 eV, and without phonons nothing is absorbed between the two.", "The transition across r²SCAN's least direct gap, at a point near k = (0, 0.47, 0), is allowed: its Kane energy 2|p|²/m is 3.22 eV, as a mean over polarisations.", "Some polarisation reaches 1 per μm at 5.86 eV, and at 6.85 eV all of them do, a spread of 0.99 eV. The first polarisation lies at 56° from c and the last along b, 90° apart.", "Up to 13 eV, the mean ε₂, smoothed by 0.1 eV, has peaks of 1.8 at 6.1 eV, 2.4 at 7.3 eV, 2.6 at 9.7 eV and 1.7 at 11.1 eV.", "Spin–orbit coupling, which is left out, narrows the least direct gap by 1.13 eV, and may move the onsets by as much."]}, "run_times": {"this_property": ["HSE06 single point with band energies (14 atoms, 30 k-points, bands at 6 k-points): 8 s on 16 vCPUs (AMD EPYC).", "r²SCAN single point with independent-particle optics (14 atoms, 80 k-points, 99 bands, k·p interpolation between the k-points): 93 s on 4 vCPUs (Intel Xeon).", "r²SCAN single point with independent-particle optics (14 atoms, 80 k-points, 1 k-point for the optics, 29 empty bands): 38 s on 4 vCPUs (Intel Xeon).", "Together these used 11 vCPU-minutes."]}}